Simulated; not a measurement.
{"formula": "Y2Ga2Al3", "space_group": "C2/m", "property": "orbital make-up of the electronic states", "method": {"name": "r²SCAN, with Löwdin's projections of the states", "program": "our DFT code", "known_error": "In our tests on 61 crystals, our DFT code and VASP agreed within 0.05 eV on a centre and 1 point on a share nine times in ten, but another choice of orbitals often changes a share by 10 to 60% of itself, and typically moves a centre by 0.1 eV, or by 0.3 for an early metal's d and 0.7 for a metal's p."}, "notes": ["Our DFT code projects the states on free atoms' orbitals, made orthogonal by Löwdin's method, and our own script averages over energy, so counts and shares are approximate.", "A shell's centre is the mean energy of the middle 80% of its filled states, over all its element's atoms, and its marks are the means around their 10% and 90% points. Its count includes its share of the bonds, so a formally empty shell has one too.", "Energies are from the Fermi level, and states are counted down to −17 eV. A shell may have gaps between its marks, so its centre is a mean and needn't be a level. Weight in a distant band can pull a mark far out, and the centre too.", "Densities of states are of both spins, and are converged to about 5%, except beside narrow peaks and in dips. Those at the Fermi level are averaged over about 0.1 eV, so beside a steep edge they take in its tail.", "The rest of the states lies in shells that aren't named, such as most elements' outer s, or in no orbital, as between the atoms. Most metals' empty p shells aren't projected on, so their neighbours' counts and shares take in part of that weight.", "The d shell of Y is wide enough to take in part of the neighbours' states, so its weight in the filled states and at the Fermi level can be too high."], "structure": {"cell": {"a": 10.443, "b": 4.159, "c": 6.55, "beta": 100.65}, "sites": [["Y", "4i", 0.38, 0, 0.6722], ["Ga", "4i", 0.0931, 0, 0.651], ["Al", "2a", 0, 0, 0], ["Al", "4i", 0.3036, 0, 0.1357]], "relaxed_in": "r²SCAN", "starting_structure": "a calculated one from the Alexandria database"}, "values": {"filled_shells": {"Y 4d": {"electrons_per_atom": 2.3, "centre_eV": -1.98, "lower_mark_eV": -6.1, "upper_mark_eV": -0.3}, "Ga 4s": {"electrons_per_atom": 1.0, "centre_eV": -6.85, "lower_mark_eV": -9.2, "upper_mark_eV": -2.7}, "Ga 4p": {"electrons_per_atom": 2.3, "centre_eV": -2.97, "lower_mark_eV": -6.7, "upper_mark_eV": -0.6}, "Al 3p": {"electrons_per_atom": 2.1, "centre_eV": -3.12, "lower_mark_eV": -7.7, "upper_mark_eV": -0.7}}, "states_at_the_fermi_level_per_eV_per_atom": 0.4, "mean_states_per_eV_per_atom_in_ranges_from_the_fermi_level": {"−1.5 to 0 eV": 0.51, "−0.3 to 0 eV": 0.46, "0 to 0.3 eV": 0.42, "0 to 1.5 eV": 0.32}, "shares_at_the_fermi_level_percent": {"Y 4d": 50, "Ga 4p": 20, "Al 3p": 20, "Ga 4s": 1, "the rest": 9}, "states_at_the_fermi_level_per_eV_per_atom_of_its_element": {"Y 4d": 0.7, "Ga 4s": 0.012, "Ga 4p": 0.28, "Al 3p": 0.18}}, "ground_state": {"method": "r²SCAN", "program": "our DFT code", "energy_above_hull_meV_per_atom": 60, "magnetic_order": "none"}, "notes_on_the_results": {"notes": ["Within 1.5 eV of the Fermi level the density of states, per eV and atom and averaged over about 0.1 eV, is highest (0.59) at the lower end of that range. Within 1.5 eV of the Fermi level it is lowest (0.25) at +1.00 eV."]}, "run_times": {"this_property": ["Our DFT code, r²SCAN single point with density of states (7 atoms, 486 k-points, 2,890-point k-mesh for the density of states): 23 s on 16 vCPUs (AMD EPYC)."]}}